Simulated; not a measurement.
{"series": "Atoms on a site of Pd, beside a vacancy on a site of Se, in monolayer PdSe₂", "what_changes": "what is put in", "about": "These values are gathered from the members' own records, and the series may have further members that aren't given here. A pair of members is compared in the methods that have both. The methods disagree on it if two put it in opposite orders, each by more than any stated margin, and it's otherwise too close to tell if one is within that margin. Signs are counted likewise. A percentage is null where the mean size is within the margin. Agreement between methods doesn't show that they're right.", "quantities": [{"quantity": "the neutral defect's formation energy, with every element from its own phase, in eV", "methods_and_checks": ["Plane-wave DFT, of single defects or pairs in free-standing monolayers, in cells of 72 to 252 sites at Γ, with no spin–orbit coupling. Each charge's lowest shape and spin was searched for, and charged cells are corrected to a lone defect. HSE06, r²SCAN+rVV10 and rev-vdW-DF2 are relaxed on their own lattices. The screened hybrid, whose exact exchange follows the sheet's screening, is a single point on HSE06's structure. X_Y is X on a site of Y, v a vacancy, ad an adatom and i an interstitial. The levels missed their lab check, by about 15% of the gap against 12 that were measured on substrates, and ordered those no better than chance. HSE06's type of doping was right in 24 of 26 cases. No formation energy was checked against a measurement."], "members": [{"member": "v_Pd–v_Se", "note": "Its reservoir is a metal that HSE06 suits poorly. At the charge 0, r²SCAN+rVV10 has another shape or spin than HSE06, and rev-vdW-DF2 starts from that.", "HSE06": 4.19, "r²SCAN+rVV10": 3.31, "rev-vdW-DF2": 2.95}, {"member": "V_Pd–v_Se", "note": "Its reservoir is a metal that HSE06 suits poorly. At the charge 0 the same atoms were 0.1 eV lower as another defect, in r²SCAN+rVV10, which isn't counted.", "HSE06": 1.39, "r²SCAN+rVV10": 1.66, "rev-vdW-DF2": 2.24}, {"member": "Co_Pd–v_Se", "note": "Its reservoir is a metal that HSE06 suits poorly. At the charge 0, r²SCAN+rVV10 has another shape or spin than HSE06, and rev-vdW-DF2 starts from that.", "HSE06": 2.46, "r²SCAN+rVV10": 2.71, "rev-vdW-DF2": 2.74}, {"member": "Ni_Pd–v_Se", "note": "Its reservoir is a metal that HSE06 suits poorly. At the charge 0, r²SCAN+rVV10 has another shape or spin than HSE06, and rev-vdW-DF2 starts from that.", "HSE06": 2.62, "r²SCAN+rVV10": 2.41, "rev-vdW-DF2": 2.21}, {"member": "Cu_Pd–v_Se", "note": "Its reservoir is a metal that HSE06 suits poorly.", "HSE06": 3.0, "r²SCAN+rVV10": 2.55, "rev-vdW-DF2": 2.35}, {"member": "Rh_Pd–v_Se", "note": "Its reservoir is a metal that HSE06 suits poorly. At the charge 0, r²SCAN+rVV10 has another shape or spin than HSE06, and rev-vdW-DF2 starts from that.", "HSE06": 2.88, "r²SCAN+rVV10": 2.83, "rev-vdW-DF2": 2.77}, {"member": "Ag_Pd–v_Se", "note": "Its reservoir is a metal that HSE06 suits poorly.", "HSE06": 3.26, "r²SCAN+rVV10": 2.71, "rev-vdW-DF2": 2.49}, {"member": "Ir_Pd–v_Se", "note": "Its reservoir is a metal that HSE06 suits poorly. At the charge 0, r²SCAN+rVV10 has another shape or spin than HSE06, and rev-vdW-DF2 starts from that. At the charge 0 the same atoms were 0.1 eV lower as another defect, in r²SCAN+rVV10, which isn't counted. In HSE06 at the charges 0 and +1 the empty site lies about 3.6 Å from the Ir's, and not among its nearest at 2.4 Å, so the pair's name fits loosely.", "HSE06": 3.68, "r²SCAN+rVV10": 3.58, "rev-vdW-DF2": 3.43}, {"member": "Pt_Pd–v_Se", "note": "Its reservoir is a metal that HSE06 suits poorly. In HSE06 at the charges 0 and +1 the empty site lies about 3.7 Å from the Pt's, and not among its nearest at 2.4 Å, so the pair's name fits loosely.", "HSE06": 2.33, "r²SCAN+rVV10": 2.2, "rev-vdW-DF2": 2.04}], "agreement": {"margin": 0.1, "all methods": {"on_each_member's_sign": {"agree": 9, "disagree": 0}, "on_each_pair's_order": {"agree": 27, "disagree": 7, "too_close_to_tell": 2}}, "r²SCAN+rVV10 against HSE06": {"on_each_member's_sign": {"agree": 9, "disagree": 0}, "on_each_pair's_order": {"agree": 30, "disagree": 5, "too_close_to_tell": 1}, "mean_difference": -0.206, "mean_absolute_difference_as_percent_of_the_mean_size": 11.2, "mean_absolute_difference_in_changes_between_members_as_percent_of_their_mean_size": 45.9}, "rev-vdW-DF2 against HSE06": {"on_each_member's_sign": {"agree": 9, "disagree": 0}, "on_each_pair's_order": {"agree": 27, "disagree": 7, "too_close_to_tell": 2}, "mean_difference": -0.288, "mean_absolute_difference_as_percent_of_the_mean_size": 18.8, "mean_absolute_difference_in_changes_between_members_as_percent_of_their_mean_size": 74.0}}}, {"quantity": "the (+1/0) level, in eV above the middle of each method's own gap", "methods_and_checks": ["Plane-wave DFT, of single defects or pairs in free-standing monolayers, in cells of 72 to 252 sites at Γ, with no spin–orbit coupling. Each charge's lowest shape and spin was searched for, and charged cells are corrected to a lone defect. HSE06, r²SCAN+rVV10 and rev-vdW-DF2 are relaxed on their own lattices. The screened hybrid, whose exact exchange follows the sheet's screening, is a single point on HSE06's structure. X_Y is X on a site of Y, v a vacancy, ad an adatom and i an interstitial. The levels missed their lab check, by about 15% of the gap against 12 that were measured on substrates, and ordered those no better than chance. HSE06's type of doping was right in 24 of 26 cases. No formation energy was checked against a measurement."], "members": [{"member": "v_Pd–v_Se", "note": "HSE06's gap is 2.21 eV. At the charge +1, r²SCAN+rVV10 has another shape or spin than HSE06, and rev-vdW-DF2 starts from that. At the charge 0, r²SCAN+rVV10 has another shape or spin than HSE06, and rev-vdW-DF2 starts from that.", "HSE06": -1.11, "screened hybrid": -1.08, "r²SCAN+rVV10": -1.06, "rev-vdW-DF2": -0.95}, {"member": "V_Pd–v_Se", "note": "HSE06's gap is 2.21 eV. At the charge 0 the same atoms were 0.1 eV lower as another defect, in r²SCAN+rVV10, which isn't counted.", "HSE06": -0.95, "screened hybrid": -0.83, "r²SCAN+rVV10": -0.75, "rev-vdW-DF2": -0.6}, {"member": "Co_Pd–v_Se", "note": "HSE06's gap is 2.21 eV. At the charge +1, r²SCAN+rVV10 has another shape or spin than HSE06, and rev-vdW-DF2 starts from that. At the charge 0, r²SCAN+rVV10 has another shape or spin than HSE06, and rev-vdW-DF2 starts from that. At the charge +1 the same atoms were 0.3 eV lower as another defect, in r²SCAN+rVV10's rough search, which isn't counted.", "HSE06": -1.11, "screened hybrid": -1.07, "r²SCAN+rVV10": -1.11, "rev-vdW-DF2": -1.36}, {"member": "Ni_Pd–v_Se", "note": "HSE06's gap is 2.21 eV. At the charge +1, r²SCAN+rVV10 has another shape or spin than HSE06, and rev-vdW-DF2 starts from that. At the charge 0, r²SCAN+rVV10 has another shape or spin than HSE06, and rev-vdW-DF2 starts from that. At the charge +1 the same atoms were 0.3 eV lower as another defect, in r²SCAN+rVV10's rough search, which isn't counted.", "HSE06": -1.13, "screened hybrid": -1.09, "r²SCAN+rVV10": -1.21, "rev-vdW-DF2": -1.1}, {"member": "Cu_Pd–v_Se", "note": "HSE06's gap is 2.21 eV. At the charge +1, r²SCAN+rVV10 has another shape or spin than HSE06, and rev-vdW-DF2 starts from that.", "HSE06": -1.1, "screened hybrid": -1.07, "r²SCAN+rVV10": -0.95, "rev-vdW-DF2": -0.91}, {"member": "Rh_Pd–v_Se", "note": "HSE06's gap is 2.21 eV. At the charge +1, r²SCAN+rVV10 has another shape or spin than HSE06, and rev-vdW-DF2 starts from that. At the charge 0, r²SCAN+rVV10 has another shape or spin than HSE06, and rev-vdW-DF2 starts from that.", "HSE06": -1.21, "screened hybrid": -1.16, "r²SCAN+rVV10": -1.0, "rev-vdW-DF2": -0.85}, {"member": "Ag_Pd–v_Se", "note": "HSE06's gap is 2.21 eV.", "HSE06": -1.07, "screened hybrid": -1.0, "r²SCAN+rVV10": -0.94, "rev-vdW-DF2": -0.86}, {"member": "Ir_Pd–v_Se", "note": "HSE06's gap is 2.21 eV. At the charge 0, r²SCAN+rVV10 has another shape or spin than HSE06, and rev-vdW-DF2 starts from that. At the charge 0 the same atoms were 0.1 eV lower as another defect, in r²SCAN+rVV10, which isn't counted. In HSE06 at the charges 0 and +1 the empty site lies about 3.6 Å from the Ir's, and not among its nearest at 2.4 Å, so the pair's name fits loosely.", "HSE06": -0.92, "screened hybrid": -0.89, "r²SCAN+rVV10": -0.78, "rev-vdW-DF2": -0.77}, {"member": "Pt_Pd–v_Se", "note": "HSE06's gap is 2.21 eV. In HSE06 at the charges 0 and +1 the empty site lies about 3.7 Å from the Pt's, and not among its nearest at 2.4 Å, so the pair's name fits loosely.", "HSE06": -1.08, "screened hybrid": -1.05, "r²SCAN+rVV10": -1.01, "rev-vdW-DF2": -0.95}], "agreement": {"margin": 0.1, "all methods": {"on_each_member's_sign": {"agree": 9, "disagree": 0}, "on_each_pair's_order": {"agree": 12, "disagree": 0, "too_close_to_tell": 24}}, "screened hybrid against HSE06": {"on_each_member's_sign": {"agree": 9, "disagree": 0}, "on_each_pair's_order": {"agree": 16, "disagree": 0, "too_close_to_tell": 20}, "mean_difference": 0.0489, "mean_absolute_difference_as_percent_of_the_mean_size": 4.5, "mean_absolute_difference_in_changes_between_members_as_percent_of_their_mean_size": 29.3}, "r²SCAN+rVV10 against HSE06": {"on_each_member's_sign": {"agree": 9, "disagree": 0}, "on_each_pair's_order": {"agree": 14, "disagree": 0, "too_close_to_tell": 22}, "mean_difference": 0.0967, "mean_absolute_difference_as_percent_of_the_mean_size": 10.6, "mean_absolute_difference_in_changes_between_members_as_percent_of_their_mean_size": 112.2}, "rev-vdW-DF2 against HSE06": {"on_each_member's_sign": {"agree": 9, "disagree": 0}, "on_each_pair's_order": {"agree": 12, "disagree": 0, "too_close_to_tell": 24}, "mean_difference": 0.148, "mean_absolute_difference_as_percent_of_the_mean_size": 18.9, "mean_absolute_difference_in_changes_between_members_as_percent_of_their_mean_size": 198.9}}}, {"quantity": "the (0/-1) level, in eV above the middle of each method's own gap", "methods_and_checks": ["Plane-wave DFT, of single defects or pairs in free-standing monolayers, in cells of 72 to 252 sites at Γ, with no spin–orbit coupling. Each charge's lowest shape and spin was searched for, and charged cells are corrected to a lone defect. HSE06, r²SCAN+rVV10 and rev-vdW-DF2 are relaxed on their own lattices. The screened hybrid, whose exact exchange follows the sheet's screening, is a single point on HSE06's structure. X_Y is X on a site of Y, v a vacancy, ad an adatom and i an interstitial. The levels missed their lab check, by about 15% of the gap against 12 that were measured on substrates, and ordered those no better than chance. HSE06's type of doping was right in 24 of 26 cases. No formation energy was checked against a measurement."], "members": [{"member": "v_Pd–v_Se", "note": "HSE06's gap is 2.21 eV. At the charge 0, r²SCAN+rVV10 has another shape or spin than HSE06, and rev-vdW-DF2 starts from that. At the charge -1, r²SCAN+rVV10 has another shape or spin than HSE06, and rev-vdW-DF2 starts from that.", "HSE06": 0.08, "screened hybrid": 0.09, "r²SCAN+rVV10": 0.09, "rev-vdW-DF2": 0.13}, {"member": "V_Pd–v_Se", "note": "HSE06's gap is 2.21 eV. At the charge -1, r²SCAN+rVV10 has another shape or spin than HSE06, and rev-vdW-DF2 starts from that. At the charge 0 the same atoms were 0.1 eV lower as another defect, in r²SCAN+rVV10, which isn't counted.", "HSE06": 0.68, "screened hybrid": 0.68, "r²SCAN+rVV10": 0.5, "rev-vdW-DF2": 0.26}, {"member": "Co_Pd–v_Se", "note": "HSE06's gap is 2.21 eV. At the charge 0, r²SCAN+rVV10 has another shape or spin than HSE06, and rev-vdW-DF2 starts from that.", "HSE06": 0.63, "screened hybrid": 0.43, "r²SCAN+rVV10": 0.38, "rev-vdW-DF2": 0.58}, {"member": "Ni_Pd–v_Se", "note": "HSE06's gap is 2.21 eV. At the charge 0, r²SCAN+rVV10 has another shape or spin than HSE06, and rev-vdW-DF2 starts from that.", "HSE06": 0.29, "screened hybrid": 0.23, "r²SCAN+rVV10": 0.45, "rev-vdW-DF2": 0.52}, {"member": "Cu_Pd–v_Se", "note": "HSE06's gap is 2.21 eV.", "HSE06": 0.1, "screened hybrid": 0.14, "r²SCAN+rVV10": 0.13, "rev-vdW-DF2": 0.13}, {"member": "Rh_Pd–v_Se", "note": "HSE06's gap is 2.21 eV. At the charge 0, r²SCAN+rVV10 has another shape or spin than HSE06, and rev-vdW-DF2 starts from that.", "HSE06": 0.4, "screened hybrid": 0.33, "r²SCAN+rVV10": 0.3, "rev-vdW-DF2": 0.23}, {"member": "Ag_Pd–v_Se", "note": "HSE06's gap is 2.21 eV.", "HSE06": 0.11, "screened hybrid": 0.16, "r²SCAN+rVV10": 0.19, "rev-vdW-DF2": 0.19}, {"member": "Ir_Pd–v_Se", "note": "HSE06's gap is 2.21 eV. At the charge 0, r²SCAN+rVV10 has another shape or spin than HSE06, and rev-vdW-DF2 starts from that. At the charge 0 the same atoms were 0.1 eV lower as another defect, in r²SCAN+rVV10, which isn't counted. In HSE06 at the charges 0 and +1 the empty site lies about 3.6 Å from the Ir's, and not among its nearest at 2.4 Å, so the pair's name fits loosely.", "HSE06": 0.61, "screened hybrid": 0.56, "r²SCAN+rVV10": 0.3, "rev-vdW-DF2": 0.21}, {"member": "Pt_Pd–v_Se", "note": "HSE06's gap is 2.21 eV. In HSE06 at the charges 0 and +1 the empty site lies about 3.7 Å from the Pt's, and not among its nearest at 2.4 Å, so the pair's name fits loosely.", "HSE06": 0.76, "screened hybrid": 0.74, "r²SCAN+rVV10": 0.67, "rev-vdW-DF2": 0.65}], "agreement": {"margin": 0.1, "all methods": {"on_each_member's_sign": {"agree": 7, "disagree": 0, "too_close_to_tell": 2}, "on_each_pair's_order": {"agree": 12, "disagree": 5, "too_close_to_tell": 19}}, "screened hybrid against HSE06": {"on_each_member's_sign": {"agree": 7, "disagree": 0, "too_close_to_tell": 2}, "on_each_pair's_order": {"agree": 25, "disagree": 0, "too_close_to_tell": 11}, "mean_difference": -0.0333, "mean_absolute_difference_as_percent_of_the_mean_size": 13.7, "mean_absolute_difference_in_changes_between_members_as_percent_of_their_mean_size": 26.1}, "r²SCAN+rVV10 against HSE06": {"on_each_member's_sign": {"agree": 7, "disagree": 0, "too_close_to_tell": 2}, "on_each_pair's_order": {"agree": 23, "disagree": 2, "too_close_to_tell": 11}, "mean_difference": -0.0722, "mean_absolute_difference_as_percent_of_the_mean_size": 33.1, "mean_absolute_difference_in_changes_between_members_as_percent_of_their_mean_size": 58.4}, "rev-vdW-DF2 against HSE06": {"on_each_member's_sign": {"agree": 7, "disagree": 0, "too_close_to_tell": 2}, "on_each_pair's_order": {"agree": 15, "disagree": 3, "too_close_to_tell": 18}, "mean_difference": -0.0844, "mean_absolute_difference_as_percent_of_the_mean_size": 42.1, "mean_absolute_difference_in_changes_between_members_as_percent_of_their_mean_size": 79.4}}}]}